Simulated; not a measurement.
{"formula": "TiVMoO6", "space_group": "P4_2nm", "property": "magnetocrystalline anisotropy and orbital moments", "method": {"name": "r²SCAN with spin–orbit coupling, by second variation with a local stand-in for r²SCAN's exchange–correlation kernel in the spins' response", "program": "dft", "known_error": "Our tests hardly cover such a crystal, and so don't give its error."}, "notes": ["In the calculated order, spins are opposed in all of the Mo–V pairs at 3.01 Å and in none at 3.60 Å. The real crystal's pattern can be another.", "Orbital moments are means over a site's atoms, within atomic spheres, in second variation, and positive where parallel to the atom's spin.", "With 4d and 5d ions we have set three insulators against measurements, whose sizes are uncertain by a factor of two or three. For SrRu₂O₆ and NaOsO₃ r²SCAN gave the measured easy axis, but a smaller size, by up to about five times, or fifteen with canting left out. For (NH₄)₂ReF₆, with rubidium standing in for its ammonium, it gave about twice the size that a powder's susceptibility suggests, and the other sign.", "The finest k-mesh has 1,944 points, with 112 empty bands and a smearing of 0.05 eV.", "The anisotropy is for 0 K, and includes the dipolar energy. We haven't tested the orbital moments against measurements.", "An element's sites are numbered as they come in the structure.", "The remaining notes are on the crystal's structure and ground state.", "The gap in r²SCAN+U may be too narrow, but a U on Mo or W can also open a gap in a crystal that is really a metal.", "r²SCAN+U can choose the wrong magnetic order, or give one to a crystal that really has none."], "caution": "Some of these results are doubtful; see the notes after them.", "structure": {"cell": {"a": 4.593, "c": 9.11}, "sites": [["Ti", "2a", 0, 0, 0], ["V", "2a", 0, 0, 0.3391], ["Mo", "2a", 0, 0, 0.6692], ["O", "4c", 0.1965, 0.1965, 0.8437], ["O", "4c", 0.2014, 0.2014, 0.5073], ["O", "4c", 0.2053, 0.2053, 0.1731]], "relaxed_in": "r²SCAN+U (U = 1.4 eV on Ti, 1 eV on V and 2.7 eV on Mo)", "starting_structure": "a calculated one from the Alexandria database"}, "values": {"anisotropy_constant_MJ_per_m3": -0.25, "anisotropy_energy_meV_per_magnetic_atom": -0.074, "easy_plane_at_right_angles_to": "c", "direction_is_clear_of_the_known_error": null, "field_that_turns_it_out_of_the_plane_T": 2.6, "spin_magnetisation_T": 0.24, "orbital_moments_μB": {"spins along c": {"Ti": -0.003, "V": -0.036, "Mo": -0.047}, "spins along [110]": {"Ti": -0.002, "V": -0.031, "Mo": -0.048}}}, "ground_state": {"method": "r²SCAN+U", "program": "dft", "energy_above_hull_meV_per_atom": 29, "magnetic_order": "antiferromagnetic"}, "notes_on_the_results": {"notes": ["These values may be far off, even in sign, since it is an insulator whose V has 2 of one spin's d orbitals, and none of the other's, over 80% full.", "Spin–orbit coupling is added to the collinear state by second variation. In r²SCAN the spin moments within atomic spheres are Ti 0.08 and 0.04; V 1.39; Mo 0.63 and −0.41; O1 0.00 and −0.04; O3 ±0.01 μB. This calculation leaves out the U, so its moments and gap differ from the ground state's. The magnetic atoms are taken to be those of V and Mo.", "The spins come out lying in the plane at right angles to c. Along c they cost 0.074 meV per magnetic atom more, so K = −0.246 MJ/m³, to within about 0.023 from the k-points and their smearing. Within the plane, [110] is easier than a by 0.092 meV per magnetic atom. In our tests on insulators semilocal functionals have missed by as much as this K, so which direction is easiest is in some doubt.", "In meV per magnetic atom, the energy along [110] less that along c is made of −0.064 from spin–orbit coupling in second variation and −0.009 from the dipolar fields of every atom's moment, an anion's too (without a sample's shape). Half the change in each element's spin–orbit energy is Ti −0.002, V +0.011, Mo −0.071, O −0.002. That splits what two elements cause together equally between them, and would add up to the first part if second order were exact.", "As a magnet it has no easy axis, and so no magnetic hardness.", "The DFT code's own check of how the spins respond is poor here, so second variation may be far off a self-consistent result."]}, "run_times": {"this_property": ["r²SCAN single point with force-theorem magnetic anisotropy (18 atoms, 72 k-points, spin-polarised): 13 min on 4 vCPUs (AMD EPYC).", "r²SCAN single point with force-theorem magnetic anisotropy, 2 runs (18 atoms, 72 k-points, spin-polarised): 4.3 min (576-point k-mesh for the non-self-consistent bands) and 6.6 min (1,944-point k-mesh for the non-self-consistent bands) on 16 vCPUs (AMD EPYC).", "pymatgen, Ewald sums of magnetic dipoles: 2 s on 4 vCPUs (AMD EPYC).", "Together these used 3.8 vCPU-hours."]}}